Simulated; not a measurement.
{"title": "Ir dissolved in NbAl₃", "series": ["Guests in NbAl₃, on the Al site", "Guests in NbAl₃, on the Nb site", "Ir in intermetallic compounds, on a host atom's site"], "method": "Plane-wave PAW DFT in our DFT code, in a neutral periodic cell of the ideal crystal, of fixed size, at 0 K, with no zero-point energy or spin–orbit coupling. The learned potential PET-OMat-S 1.0 proposed starting structures, and gives none of the values. r²SCAN relaxed them with quicker settings: a 2×2×2 k-mesh, a smearing of 0.2 eV, coarser grids, larger cores for a host's late metals, and plane waves that fade out around 390 eV. r²SCAN's energies are single points at those structures, on a 6×6×5 mesh (interpolated from a coarser one) with that cutoff at 570 eV and a search for lower electronic and magnetic states, and are extrapolated from a smearing of 0.1 eV to none. PBEsol, RPBE and optB86b-vdW gave single points on the coarse mesh, with spin only where r²SCAN has moments and with those structures stretched to each one's own lattice, and take r²SCAN's correction for the mesh.", "definitions": "A solution energy is that of putting one guest atom in the crystal, and is positive where that costs energy. The guest comes from face-centred cubic Ir. A removed host atom goes to a reservoir at either of two limits. Each is where the host meets that pure element (body-centred cubic Nb; face-centred cubic Al) or, if that comes first, where the other element's vacancies cost nothing. Each method has its own limits, which are named as in r²SCAN. These are outer bounds, which ignore antisites, the host's other compounds and any that the guest would form. A relaxation volume is by how much the defect would swell the crystal at a fixed shape (which the bulk modulus also assumes), from the cell's pressure. The strain energy is roughly what that swelling would take off the solution energy, and hasn't been taken off. A route's highest saddle includes the making of any vacancy, and so is its activation energy in equilibrium, along its easiest direction. Routes and sites that aren't listed aren't compared, and may be lower.", "known_errors": "These solution energies haven't been checked against measurements. In compounds, activation energies were on average 51% off the measured ones, and 9 of 10 were too high. That misses our mark for the values. In tests, a final mesh 1.6 times as dense moved 9 solution energies by 0.03 eV on average (0.9% of their size, and 0.06 eV at most). Cells of twice the size moved 15 solution energies by 0.05 eV on average (1.4% of their size, and 0.19 eV at most). VASP in our DFT code's place moved 9 solution energies by 0.01 eV on average (0.3% of their size, and 0.03 eV at most).", "host": {"name": "NbAl₃", "structure": "TiAl₃ type", "space_group": "I4/mmm (139)", "r²SCAN lattice constants, Å": [3.835, 3.835, 8.579], "r²SCAN bulk modulus, GPa": 136, "supercell": "108 sites, at least 11.5 Å from their images", "formation energy, eV per atom": {"r²SCAN": -0.48, "PBEsol": -0.42, "RPBE": -0.42, "optB86b-vdW": -0.42}, "r²SCAN mean Bader charges, e": {"Nb": -0.59, "Al": 0.2}, "r²SCAN chemical potentials, in eV from the pure elements'": {"Nb-rich": {"Nb": 0.0, "Al": -0.64}, "Al-rich": {"Nb": -1.93, "Al": 0.0}}}, "sites": {"on the Nb site": {"solution energy, eV": {"against pure Nb": {"r²SCAN": 0.62, "PBEsol": 0.54, "RPBE": 0.45, "optB86b-vdW": 0.5}, "Nb-rich": {"r²SCAN": 0.62, "PBEsol": 0.54, "RPBE": 0.45, "optB86b-vdW": 0.5}, "Al-rich": {"r²SCAN": -1.3, "PBEsol": -1.16, "RPBE": -1.22, "optB86b-vdW": -1.18}}, "agreement": "r²SCAN, PBEsol, RPBE and optB86b-vdW put its value against pure Nb from 0.45 to 0.62 eV, a spread of 27% of r²SCAN's value.", "in r²SCAN": {"guest's nearest atoms' distances, Å": {"Al": [2.47, 2.63, 2.64, 2.75, 2.75, 2.76, 2.76, 2.86, 3.02, 3.02, 3.03, 3.03]}, "guest's Bader charge, e": -3.57, "guest's Bader volume, Å³": 31.9, "guest's moment, μB": 0.0, "relaxation volume, Å³": -3.9, "those distances in the perfect crystal, Å": {"Al": [2.71, 2.71, 2.71, 2.71, 2.88, 2.88, 2.88, 2.88, 2.88, 2.88, 2.88, 2.88]}, "guest's distance from the site, Å": 0.29, "largest move of a host atom, Å": 0.14, "strain energy of the fixed cell, eV": 0.0, "atoms around the guest (x y z from it, Å)": "Al 1.74 -1.75 0.00; Al 1.61 2.08 0.00; Al -2.09 -1.61 0.00; Al 1.73 0.19 -2.13; Al 1.73 0.19 2.13; Al -0.20 -1.74 -2.13; Al -0.20 -1.74 2.13; Al -2.03 2.02 0.00; Al -0.21 2.13 -2.13; Al -0.21 2.13 2.13; Al -2.15 0.20 -2.13; Al -2.15 0.20 2.13"}}, "on the Al site": {"solution energy, eV": {"against pure Al": {"r²SCAN": 0.25, "PBEsol": 0.16, "RPBE": 0.05, "optB86b-vdW": 0.14}, "Nb-rich": {"r²SCAN": -0.39, "PBEsol": -0.4, "RPBE": -0.5, "optB86b-vdW": -0.42}, "Al-rich": {"r²SCAN": 0.25, "PBEsol": 0.16, "RPBE": 0.05, "optB86b-vdW": 0.14}}, "agreement": "r²SCAN, PBEsol, RPBE and optB86b-vdW put its value against pure Al from 0.05 to 0.25 eV, a spread of 80% of r²SCAN's value.", "in r²SCAN": {"guest's nearest atoms' distances, Å": {"Al": [2.62, 2.62, 2.62, 2.62, 2.71, 2.71, 2.71, 2.71], "Nb": [2.95, 2.95, 2.95, 2.95]}, "guest's Bader charge, e": -3.8, "guest's Bader volume, Å³": 30.0, "guest's moment, μB": 0.0, "relaxation volume, Å³": 1.0, "those distances in the perfect crystal, Å": {"Al": [2.71, 2.71, 2.71, 2.71, 2.88, 2.88, 2.88, 2.88], "Nb": [2.88, 2.88, 2.88, 2.88]}, "guest's distance from the site, Å": 0.0, "largest move of a host atom, Å": 0.17, "strain energy of the fixed cell, eV": 0.0, "atoms around the guest (x y z from it, Å)": "Al 1.85 1.85 0.00; Al -1.86 -1.85 0.00; Al -1.86 1.86 0.00; Al 1.85 -1.86 0.00; Al 0.00 1.84 -1.99; Al 0.00 -1.84 -1.99; Al 1.84 0.00 1.99; Al -1.84 0.00 1.99; Nb 0.00 -1.97 2.19; Nb 1.98 0.00 -2.19; Nb -1.98 0.00 -2.19; Nb 0.00 1.98 2.19", "each Wyckoff site's energy over the lowest, with the quicker settings, eV": [["2b", 1.03], ["4d", 0.0]]}}}, "compared": {"Nb-rich": {"lowest of these sites": {"r²SCAN": "Al site", "PBEsol": "Al site", "RPBE": "Al site", "optB86b-vdW": "Al site"}, "each route's highest saddle over the guest on its lowest site, eV": {"by Al vacancies": {"r²SCAN": 3.71, "PBEsol": 3.71, "RPBE": 3.44, "optB86b-vdW": 3.53}}}, "Al-rich": {"lowest of these sites": {"r²SCAN": "Nb site", "PBEsol": "Nb site", "RPBE": "Nb site", "optB86b-vdW": "Nb site"}, "each route's highest saddle over the guest on its lowest site, eV": {"by Al vacancies": {"r²SCAN": 5.9, "PBEsol": 5.6, "RPBE": 5.27, "optB86b-vdW": 5.41}}}}, "run_times": ["r²SCAN relaxation of the perfect supercell, in our DFT code (108 atoms): 38 s on 16 vCPUs (AMD EPYC).", "r²SCAN single points at the full cutoff, on the fine mesh with a search for lower electronic states, and on the coarse mesh, in our DFT code, 3 runs (108 atoms): 34 to 40 s each on one H100.", "single points in PBEsol, RPBE, optB86b-vdW, in our DFT code, 3 runs (108 atoms): 9 to 10 s each on one H100.", "relaxations of a reference crystal or molecule in each functional, in our DFT code, 8 runs (1 to 4 atoms): 6 to 172 s each on 8 vCPUs (AMD EPYC, Intel Xeon 6975P-C, Intel Xeon Platinum 8259CL).", "a search for single sites' forms with the learned potential PET-OMat-S 1.0, which only proposes structures, 2 runs (108 atoms): 44 to 76 s each on 4 vCPUs (Intel Xeon).", "r²SCAN relaxations of one site, in our DFT code, 2 runs (108 atoms): 139 to 233 s each on 8 vCPUs (AMD EPYC 9755)."]}